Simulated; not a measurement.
{"formula": "LaFe4Sb12", "space_group": "Im-3", "property": "sound speeds, the Debye temperature, and rough estimates of the thermal conductivity", "method": {"name": "Christoffel's equation for sound, starting from the crystal as relaxed in revPBE", "program": "dft", "run_in": "revPBE", "by_quantity": ["Debye temperature, longitudinal speed of sound, transverse speed of sound: revPBE, from the elastic constants"], "in_general": "The elastic constants, from strained cells in the ground state's own method, give the speeds and the Debye temperature. Cahill's model gives the conductivity of a glass, and Slack's formula a rough one for the crystal, with no scattering calculated and the anharmonicity guessed from Poisson's ratio. In our test on 51 measured crystals, with r²SCAN's elastic constants, Slack's was typically off by a factor of 2.6, either way. The ground state's own program gives the stresses. Our own scripts fit the elastic constants to them, and apply the published formulas."}, "values": {"longitudinal_sound_speed_of_a_polycrystal_in_km/s": 4.51, "shear_sound_speed_of_a_polycrystal_in_km/s": 2.68, "Debye_mean_of_the_sound_speeds_in_km/s": 2.95, "highest_sound_speed_in_any_direction_in_km/s": 4.87, "lowest_sound_speed_in_any_direction_in_km/s": 2.42, "acoustic_impedance_of_a_polycrystal_in_MRayl": 34.6, "Debye_temperature_from_the_elastic_constants_in_K": 308, "least_lattice_thermal_conductivity_at_300_K_by_Cahill's_model_in_W/(m_K)": 0.63, "lattice_thermal_conductivity_at_300_K_by_Slack's_formula_in_W/(m_K)": null}, "structure": {"cell": {"a": 9.241}, "sites": [["La", "2a", 0, 0, 0], ["Fe", "8c", 0.25, 0.25, 0.25], ["Sb", "24g", 0, 0.1626, 0.3352]], "relaxed_in": "revPBE", "starting_structure": "a calculated one from the Materials Project"}, "notes_on_the_results": {"notes": ["Sound, from the elastic constants by the DFT code's revPBE: in a polycrystal 4.51 km/s lengthwise and 2.68 in shear, from a bulk modulus of 82.3 GPa, a shear modulus of 55.2 GPa and a density of 7.67 g/cm³. Its acoustic impedance is 34.6 MRayl.", "The three waves' speeds in km/s are 4.87, 2.42 and 2.42 along a. Over all directions they range from 2.42 to 4.87.", "Debye temperature: 308 K, from a mean speed of 2.95 km/s, which is over the single crystal's directions and weights the slowest waves most.", "Cahill's model gives 0.63 W/(m K) at 300 K for the conductivity that its lattice would have as a glass, which is roughly the least that it could have.", "In revPBE it is a metal, whose electrons carry and scatter heat, so Slack's estimate is left out."]}, "run_times": {"this_calculation": ["revPBE relaxation in a fixed cell for the elastic constants, 3 runs (17 atoms, 9×9×9 k-mesh, spin-polarised): from 56 s (3 steps) to 10 min (5 steps) on 16 vCPUs (AMD EPYC), summing to 19 min."]}}